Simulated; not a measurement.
{"formula": "Mg6Pd2Ag", "space_group": "P-3m1", "property": "plasma frequency and Fermi velocity", "method": {"name": "r²SCAN", "program": "The DFT code and BoltzTraP2 26.3.1", "known_error": "In our tests on 28 metals, its plasma frequencies missed the measured ones by 13% in the median and were mostly too high, most of all in the magnets Fe and FeSn, at 1.7 and 2.6 times the measured."}, "notes": ["BoltzTraP2 interpolated the bands from 1040 irreducible k-points. The sums over the Fermi surface are at 300 K, without spin–orbit coupling. The plasma frequency is Drude's, unscreened. All electrons are taken to have one mean free path λ, which isn't calculated. Correlations that make electrons heavier are left out."], "structure": {"cell": {"a": 4.652, "c": 8.622}, "sites": [["Mg", "2c", 0, 0, 0.3088], ["Mg", "2d", "1/3", "2/3", 0.0969], ["Mg", "2d", "1/3", "2/3", 0.4419], ["Pd", "2d", "1/3", "2/3", 0.7602], ["Ag", "1a", 0, 0, 0]], "relaxed_in": "r²SCAN", "starting_structure": "a calculated one from the Alexandria database"}, "values": {"plasma_frequency_eV": 7.19, "rms_fermi_velocity_1e5_m_per_s": 10.4, "resistivity_times_mean_free_path_1e-16_ohm_m2": 10.1, "lowest_plasma_frequency_eV": 6.86, "highest_plasma_frequency_eV": 7.35, "resistivity_times_mean_free_path_along_best_axis_1e-16_ohm_m2": 9.76, "resistivity_times_mean_free_path_along_worst_axis_1e-16_ohm_m2": 10.8}, "ground_state": {"method": "r²SCAN", "program": "dft", "energy_above_hull_meV_per_atom": 41, "magnetic_order": "none"}, "notes_on_the_results": {"notes": ["The plasma frequency is 7.35 eV in the ab plane and 6.86 along c, with a root mean square of 7.19. On their own k-mesh, these sums have 0.33 states per eV and atom at the Fermi level.", "The resistivity times λ is 9.76 × 10⁻¹⁶ Ω m² in the ab plane and 10.8 along c, with a harmonic mean of 10.1."]}, "run_times": {"this_property": ["r²SCAN single point with band energies (9 atoms, 375 k-points, bands at 69 k-points): 15 s on 4 vCPUs (AMD EPYC).", "r²SCAN single point with band energies, 6 runs (9 atoms, 375 k-points): from 8 s (bands at 161 k-points) to 16 s (bands at 1,040 k-points) on 16 vCPUs (AMD EPYC), summing to 77 s.", "BoltzTraP2, band interpolation and Boltzmann transport, 4 runs (9 atoms, 6 bands): from 16 s (69 irreducible k-points) to 22 s (429 irreducible k-points) on 4 vCPUs (AMD EPYC), summing to 74 s.", "Together these used 26 vCPU-minutes."]}}